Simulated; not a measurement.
{"material": "amorphous SiO₂/largely crystalline HfO₂ with an oxide layer of 50% Ge and 50% Mo", "family": "dipole layers between amorphous silica and largely crystalline hafnia", "design": {"dopant": "Mo", "codopant": "Ge", "share": 50}, "added_cations_1e14_per_cm2": {"Ge": 3.63, "Mo": 3.63}, "method": "Learned potentials made this structure. NEP89 quenched the two films, and PET-MAD relaxed them, and then, with every mass set to 25 u, melted the middle of the stack at 5000 K, held it at 3200 K for 4.5 ps, cooled it to 1400 K in 9 ps and then to 100 K, and relaxed it. r²SCAN at 500 eV (PAW, Γ point, dipole correction) then relaxed it for up to 12 steps, towards 0.12 eV/Å. Atoms tagged 0 stayed where the potentials put them, and those tagged 2 moved as one body. The undoped stacks' and crystalline oxides' values were calculated beforehand in the DFT code, with the same PAW files. A threshold shift is the vacuum step of a blank, which is the same stack with a layer of HfO₂, less this stack's.", "check_against_measurements": "This method missed its check: for six elements, differences between mean shifts were 0.32 V off, where 0.25 was allowed and predicting no change gives 0.44. That supports a large change's direction, and not its size. The other quantities are unchecked. No measured shift was compared for Ge. No measured shift was compared for Mo.", "limits": "There is no silicon channel, gate metal or fixed charge, and the layer was put at the interface by hand. The potentials have no explicit long-range electrostatics. PET-MAD's energies favour large dipoles more than r²SCAN's do, so it probably exaggerates differences between layers. The slab's free faces can set its gap. The melt's height is fixed by an assumed volume for each oxide, which the added thickness mostly repeats.", "note": "This is one small glass. Its step scatters from glass to glass by 0.6 to 1.2 V, depending on the layer, so only the mean of many is a prediction. A state's shares are as the DFT code divides it among the atoms, and another division would give other shares.", "zero_of_the_shifts": "The blank only adds HfO₂ to HfO₂, which should shift nothing, yet its vacuum step lies 0.26 ± 0.05 V from that of the stack with no layer, for an unknown cause. So the zero of these shifts is unsure by about that much, and those from the blank were mostly more negative than the measured ones.", "threshold_shift_of_all_cells_V": {"mean": -0.362, "standard_error": 0.067, "cells": 127, "mean_from_the_stack_with_no_layer": -0.097}, "r2SCAN": {"vacuum_step_hafnia_less_silica_eV": -1.159, "slab_gap_eV": 2.958, "highest_filled_state_shares": {"Si": 0.02, "O": 0.96, "Hf": 0.01, "Mo": 0.01, "Ge": 0.0}, "lowest_empty_state_shares": {"Si": 0.01, "O": 0.39, "Hf": 0.01, "Mo": 0.58, "Ge": 0.0}, "threshold_shift_V": -0.082, "largest_force_left_eV_per_angstrom": 0.079, "dopants": {"Ge": {"effective_coordination_number": 4.47, "oxygen_bond_angstrom": 1.79, "share_of_its_oxygens_on_Si": 0.25, "share_of_its_oxygens_on_Hf": 0.56}, "Mo": {"effective_coordination_number": 3.96, "oxygen_bond_angstrom": 1.794, "share_of_its_oxygens_on_Si": 0.24, "share_of_its_oxygens_on_Hf": 0.41}}, "Si_O_Si_bridges": 44, "oxygens_on_one_Si": 8, "O_O_bonds": 0}, "structure_from_the_learned_potentials": {"cell_angstrom": [10.5, 10.5, 30.0], "elements": "Si Si O O O O Si Si O Si Si Si O O Si O O O O O Si Si Si O Si Si O O Si Si O Si O O O O O Si Si O O O O O O O O O O O Si O Si O O O Si O O O Si O O O O O O O O Si Si O O O O O Hf Hf Hf O O O Hf O O O O O Hf O Hf O Hf O O O O Hf O O Hf O Hf Hf Hf O O Hf Hf O Hf O O O O O Hf O O O O O Hf Hf Hf O Hf O Hf O O O O O O Hf O O O O O Hf O Hf Mo O O O O Mo O O Ge O O Mo Ge O O Ge O Mo O O Ge O O O O O O O", "tags": "1110111010001000001010101001111100010000111001100100101001011110011001011121111112121222212121211222122211121122221211122121211222111122222211211111111111111111111111111111", "positions_angstrom": [[3.809, 0.67, 13.181], [7.933, 1.258, 9.217], [2.388, 5.82, 9.629], [2.651, 1.291, 7.263], [1.008, 2.646, 11.085], [9.214, 3.294, 12.235], [4.788, 8.359, 12.218], [8.625, 1.405, 6.154], [9.14, 8.3, 12.025], [2.862, 2.906, 7.194], [1.826, 6.92, 8.546], [10.411, 3.842, 6.104], [3.778, 7.242, 12.818], [6.499, 3.457, 7.427], [7.624, 4.631, 7.471], [4.256, 3.054, 6.272], [7.015, 5.874, 6.647], [8.949, 10.359, 5.731], [6.338, 7.808, 12.298], [7.37, 8.236, 5.605], [1.167, 10.199, 12.655], [3.783, 0.12, 7.3], [3.531, 4.653, 9.798], [3.461, 9.398, 6.269], [7.791, 7.463, 11.614], [7.291, 8.768, 8.812], [8.755, 1.414, 7.797], [3.657, 7.82, 19.093], [10.037, 2.052, 11.526], [6.649, 4.058, 9.92], [3.445, 1.538, 11.82], [2.622, 6.622, 13.772], [2.096, 7.242, 5.4], [6.136, 8.044, 7.921], [7.091, 1.838, 5.667], [2.708, 6.168, 17.213], [9.135, 4.276, 7.016], [0.604, 6.722, 5.888], [6.324, 7.329, 6.458], [3.176, 3.6, 8.652], [1.926, 9.834, 11.233], [2.354, 0.11, 13.678], [6.874, 2.441, 9.619], [7.843, 4.937, 9.035], [9.776, 2.42, 5.522], [7.546, 7.838, 10.078], [1.691, 8.325, 9.33], [1.421, 3.504, 6.687], [3.222, 7.095, 7.723], [9.003, 7.173, 14.48], [3.409, 7.758, 6.245], [8.639, 8.682, 7.852], [8.068, 4.454, 12.472], [4.869, 7.239, 5.736], [4.191, 8.529, 10.708], [10.0, 7.893, 5.622], [8.78, 8.806, 6.204], [1.104, 6.499, 13.066], [7.026, 10.352, 9.059], [6.804, 4.085, 11.538], [2.431, 2.828, 11.884], [2.106, 3.061, 13.475], [3.225, 4.084, 11.278], [5.224, 0.85, 7.076], [3.758, 9.966, 8.762], [7.701, 4.668, 14.044], [5.177, 4.778, 9.676], [0.204, 5.249, 5.267], [0.657, 6.54, 7.505], [2.898, 9.225, 9.999], [5.748, 2.313, 6.555], [9.116, 1.376, 10.354], [3.808, 2.529, 21.025], [3.259, 4.135, 19.281], [7.995, 2.503, 24.728], [10.001, 2.036, 16.799], [7.266, 5.817, 18.733], [4.901, 4.306, 20.647], [5.067, 7.724, 20.577], [5.248, 5.807, 17.924], [1.39, 2.58, 18.247], [2.745, 6.007, 24.721], [10.248, 7.711, 20.652], [10.436, 2.506, 24.67], [9.079, 2.59, 20.776], [7.997, 6.001, 24.723], [2.738, 9.506, 24.725], [10.39, 7.758, 22.714], [9.141, 7.754, 24.3], [1.096, 7.768, 19.222], [6.554, 9.502, 23.2], [1.108, 2.476, 20.86], [9.142, 0.752, 24.302], [0.984, 5.969, 21.112], [7.667, 4.249, 22.911], [2.386, 9.336, 17.233], [9.052, 9.328, 20.456], [3.888, 0.754, 24.301], [5.14, 0.753, 22.716], [7.67, 0.75, 22.914], [2.4, 9.434, 19.421], [5.141, 7.752, 22.714], [3.888, 7.755, 24.298], [3.891, 4.255, 24.302], [10.181, 0.741, 20.494], [6.33, 9.512, 21.045], [0.705, 4.955, 18.904], [1.305, 6.007, 23.194], [7.442, 9.657, 19.243], [6.174, 0.755, 19.134], [6.555, 6.001, 23.199], [7.668, 7.754, 22.912], [5.14, 4.253, 22.717], [10.392, 0.754, 22.715], [3.833, 9.495, 20.883], [10.437, 6.006, 24.668], [2.417, 6.12, 19.315], [8.76, 0.826, 19.041], [6.326, 2.447, 21.094], [2.418, 7.758, 22.906], [2.42, 0.757, 22.909], [0.298, 7.634, 16.557], [6.554, 2.5, 23.201], [7.518, 2.447, 19.388], [1.302, 9.507, 23.195], [0.776, 0.203, 18.777], [4.858, 0.756, 20.672], [10.432, 9.507, 24.67], [1.305, 2.506, 23.197], [2.743, 2.506, 24.726], [8.959, 6.18, 20.172], [1.67, 3.8, 16.041], [6.279, 5.969, 20.99], [7.725, 5.986, 16.81], [5.179, 9.502, 24.668], [9.142, 4.251, 24.298], [5.185, 2.502, 24.674], [5.187, 6.006, 24.674], [7.99, 9.503, 24.733], [2.419, 4.256, 22.911], [3.779, 6.046, 20.844], [10.052, 4.425, 20.505], [10.391, 4.252, 22.712], [10.498, 3.969, 17.315], [1.314, 8.806, 15.936], [4.742, 9.862, 12.891], [2.442, 1.453, 16.088], [7.375, 2.07, 17.148], [1.05, 9.592, 21.064], [8.429, 0.834, 16.477], [8.415, 5.962, 11.901], [0.504, 9.05, 13.674], [10.17, 7.542, 13.234], [4.382, 3.794, 16.06], [6.304, 4.073, 19.164], [4.268, 5.729, 16.44], [1.044, 1.106, 17.213], [5.036, 6.918, 15.518], [4.257, 1.758, 14.291], [8.492, 5.688, 15.271], [8.115, 0.798, 14.832], [2.968, 3.017, 15.162], [2.46, 7.838, 14.88], [3.152, 5.309, 14.532], [2.519, 2.539, 19.693], [6.657, 7.777, 19.101], [0.202, 10.353, 16.111], [3.238, 0.91, 19.273], [9.912, 4.825, 15.689], [7.857, 9.757, 17.172], [8.841, 4.043, 18.677], [10.491, 0.799, 12.478]]}, "structure_after_r2SCAN": {"cell_angstrom": [10.5, 10.5, 30.0], "elements": "Si Si O O O O Si Si O Si Si Si O O Si O O O O O Si Si Si O Si Si O O Si Si O Si O O O O O Si Si O O O O O O O O O O O Si O Si O O O Si O O O Si O O O O O O O O Si Si O O O O O Hf Hf Hf O O O Hf O O O O O Hf O Hf O Hf O O O O Hf O O Hf O Hf Hf Hf O O Hf Hf O Hf O O O O O Hf O O O O O Hf Hf Hf O Hf O Hf O O O O O O Hf O O O O O Hf O Hf Mo O O O O Mo O O Ge O O Mo Ge O O Ge O Mo O O Ge O O O O O O O", "tags": "1110111010001000001010101001111100010000111001100100101001011110011001011121111112121222212121211222122211121122221211122121211222111122222211211111111111111111111111111111", "positions_angstrom": [[3.906, 0.686, 13.074], [7.951, 1.248, 9.223], [2.397, 5.819, 9.618], [2.651, 1.291, 7.263], [1.063, 2.643, 11.005], [9.285, 3.3, 12.148], [4.886, 8.36, 12.152], [8.625, 1.405, 6.154], [9.259, 8.289, 11.921], [2.862, 2.906, 7.194], [1.826, 6.92, 8.546], [10.411, 3.842, 6.104], [3.881, 7.238, 12.722], [6.499, 3.457, 7.427], [7.624, 4.631, 7.471], [4.256, 3.054, 6.272], [7.015, 5.874, 6.647], [8.949, 10.359, 5.731], [6.438, 7.826, 12.27], [7.37, 8.236, 5.605], [1.266, 10.223, 12.624], [3.783, 0.12, 7.3], [3.556, 4.666, 9.776], [3.461, 9.398, 6.269], [7.881, 7.465, 11.577], [7.291, 8.768, 8.812], [8.755, 1.414, 7.797], [4.073, 7.89, 18.877], [10.101, 2.046, 11.473], [6.668, 4.06, 9.925], [3.475, 1.522, 11.712], [2.737, 6.56, 13.642], [2.096, 7.242, 5.4], [6.136, 8.044, 7.921], [7.091, 1.838, 5.667], [3.056, 6.212, 17.018], [9.135, 4.276, 7.016], [0.604, 6.722, 5.888], [6.324, 7.329, 6.458], [3.176, 3.6, 8.652], [2.005, 9.825, 11.217], [2.468, 0.123, 13.641], [6.908, 2.441, 9.627], [7.843, 4.937, 9.035], [9.776, 2.42, 5.522], [7.578, 7.825, 10.05], [1.71, 8.32, 9.334], [1.421, 3.504, 6.687], [3.222, 7.095, 7.723], [9.162, 7.2, 14.36], [3.409, 7.758, 6.245], [8.639, 8.682, 7.852], [8.15, 4.457, 12.422], [4.869, 7.239, 5.736], [4.268, 8.517, 10.646], [10.0, 7.893, 5.622], [8.78, 8.806, 6.204], [1.227, 6.481, 12.904], [7.026, 10.352, 9.059], [6.847, 4.103, 11.537], [2.478, 2.824, 11.816], [2.193, 3.04, 13.409], [3.274, 4.097, 11.257], [5.224, 0.85, 7.076], [3.758, 9.966, 8.762], [7.868, 4.665, 14.008], [5.201, 4.777, 9.657], [0.204, 5.249, 5.267], [0.657, 6.54, 7.505], [2.945, 9.202, 9.985], [5.748, 2.313, 6.555], [9.16, 1.342, 10.334], [4.25, 2.589, 20.826], [3.641, 4.193, 19.094], [8.466, 2.57, 24.519], [10.356, 2.152, 16.602], [7.665, 5.868, 18.643], [5.305, 4.363, 20.448], [5.49, 7.808, 20.357], [5.592, 5.885, 17.761], [1.668, 2.65, 18.16], [3.216, 6.075, 24.512], [10.684, 7.793, 20.462], [10.908, 2.573, 24.462], [9.535, 2.662, 20.555], [8.468, 6.069, 24.514], [3.21, 9.574, 24.516], [10.862, 7.826, 22.505], [9.613, 7.822, 24.092], [1.523, 7.839, 19.034], [7.026, 9.57, 22.991], [1.569, 2.519, 20.72], [9.614, 0.819, 24.094], [1.44, 6.037, 20.908], [8.139, 4.316, 22.702], [2.687, 9.357, 17.005], [9.49, 9.395, 20.252], [4.36, 0.821, 24.092], [5.612, 0.82, 22.507], [8.141, 0.818, 22.706], [2.821, 9.504, 19.196], [5.613, 7.819, 22.505], [4.36, 7.823, 24.089], [4.362, 4.322, 24.093], [10.612, 0.812, 20.301], [6.773, 9.594, 20.844], [1.094, 5.06, 18.7], [1.777, 6.075, 22.986], [7.874, 9.725, 19.032], [6.599, 0.81, 18.922], [7.026, 6.069, 22.99], [8.14, 7.821, 22.704], [5.612, 4.32, 22.509], [10.864, 0.821, 22.506], [4.274, 9.565, 20.657], [10.909, 6.074, 24.459], [2.83, 6.19, 19.117], [9.182, 0.888, 18.854], [6.784, 2.499, 20.887], [2.89, 7.825, 22.697], [2.891, 0.824, 22.7], [0.458, 7.768, 16.542], [7.025, 2.567, 22.992], [7.942, 2.513, 19.168], [1.774, 9.574, 22.986], [1.181, 0.248, 18.586], [5.299, 0.826, 20.465], [10.904, 9.574, 24.461], [1.777, 2.573, 22.988], [3.215, 2.574, 24.517], [9.393, 6.259, 20.024], [1.985, 3.875, 15.957], [6.726, 6.018, 20.759], [8.037, 6.032, 16.705], [5.651, 9.57, 24.459], [9.613, 4.318, 24.089], [5.657, 2.57, 24.465], [5.659, 6.074, 24.465], [8.462, 9.57, 24.524], [2.891, 4.323, 22.702], [4.227, 6.119, 20.631], [10.489, 4.505, 20.322], [10.863, 4.319, 22.503], [10.822, 4.079, 17.141], [1.503, 8.848, 15.807], [4.826, 9.871, 12.803], [2.752, 1.529, 15.965], [7.796, 2.121, 16.956], [1.502, 9.655, 20.86], [8.833, 0.873, 16.259], [8.49, 5.96, 11.84], [0.623, 9.049, 13.606], [10.318, 7.543, 13.113], [4.702, 3.848, 15.864], [6.673, 4.114, 18.952], [4.627, 5.751, 16.288], [1.362, 1.216, 17.058], [5.329, 6.897, 15.267], [4.437, 1.814, 14.099], [8.732, 5.703, 15.161], [8.469, 0.842, 14.625], [3.235, 3.112, 15.0], [2.53, 7.73, 14.779], [3.359, 5.245, 14.321], [2.924, 2.594, 19.504], [7.071, 7.852, 18.918], [0.452, 10.447, 15.986], [3.655, 0.986, 19.063], [10.213, 4.908, 15.498], [8.253, 9.809, 16.973], [9.206, 4.155, 18.526], [10.594, 0.821, 12.444]]}, "run_times": ["melt and quench of 2 cells with the learned potential PET-MAD, 64 runs (172 atoms): 2,213 to 8,244 s each on 4 vCPUs (AMD EPYC, Intel Xeon).", "r²SCAN relaxation, 128 runs (172 atoms): 115 to 1,035 s each on 16 vCPUs (AMD EPYC, Intel Xeon).", "HSE06 single point, 4 runs (172 atoms): 483 to 725 s each on 16 vCPUs (AMD EPYC, Intel Xeon)."]}